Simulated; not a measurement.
{"formula": "CsHgRuBr6", "space_group": "C2", "property": "effective masses", "method": {"name": "r²SCAN+rVV10 without spin–orbit coupling or phonons, as the bare bands' conductivity masses, averaged over each edge's carriers at 300 K", "program": "The DFT code and BoltzTraP2 26.3.1"}, "notes": ["A carrier's mass is the harmonic mean over directions.", "The distance to the next band is the least at one k-point, among the states within 0.1 eV of the edge.", "A density-of-states mass is that of one band with both spins which would hold as many carriers.", "Spin–orbit coupling on its heavy atoms can change the masses markedly.", "The moments are held in their order, which a real crystal may have lost at 300 K. Another order, even of nearly the same energy, can halve or double a heavy mass.", "Values are capped at 50 mₑ. A heavier mass is only rough, and the interpolation's noise can make it far too light.", "Coordinates of k are in the reciprocal axes of the conventional cell.", "The remaining notes are on the crystal's structure and ground state.", "Without a U, the gap in r²SCAN+rVV10 of a compound with moments on an open d shell can be several times too narrow.", "The magnetic orders were compared without spin–orbit coupling, which is strong on Ru, and can change which is lowest.", "r²SCAN+rVV10 can choose the wrong magnetic order, or give one to a crystal that really has none."], "caution": "Some of these results are doubtful; see the notes after them.", "structure": {"cell": {"a": 7.057, "b": 11.777, "c": 7.948, "beta": 91.47}, "sites": [["Cs", "2a", 0, 0, 0], ["Hg", "2b", 0, 0.321, 0.5], ["Ru", "2b", 0, 0.6669, 0.5], ["Br", "4c", 0.1439, 0.5119, 0.6814], ["Br", "4c", 0.1601, 0.8089, 0.6833], ["Br", "4c", 0.2179, 0.1699, 0.6888]], "relaxed_in": "r²SCAN+rVV10", "starting_structure": "a calculated one from the Alexandria database"}, "values": {"electron_mass_mₑ": 21, "electron_masses_by_direction_mₑ": {"along b": 12, "at 2° from [101]": 20, "at 9° from [10−1]": "over 50"}, "electron_density_of_states_mass_mₑ": 10, "effective_density_of_conduction_states_at_300_K_per_cm3": 8.3e+20, "conduction_bottom_at": "zone-boundary point k = (0, 1, 0)", "distance_to_the_next_conduction_band_of_its_spin_eV": 1.31, "distance_to_the_conduction_bottom_of_the_other_spin_eV": 1.26, "hole_mass_mₑ": 5.4, "hole_masses_by_direction_mₑ": {"at 4° from a": 2.7, "along b": 9.9, "at 4° from the normal to the ab plane": 11}, "hole_density_of_states_mass_mₑ": 4.0, "effective_density_of_valence_states_at_300_K_per_cm3": 2e+20, "valence_top_at": "zone-boundary point k = (0, 1, 0)", "distance_to_the_next_valence_band_of_its_spin_eV": 0.09, "distance_to_the_valence_top_of_the_other_spin_eV": 0.31}, "ground_state": {"method": "r²SCAN+rVV10", "program": "dft", "energy_above_hull_meV_per_atom": 72, "magnetic_order": "ferromagnetic", "kind_of_order_is_decided_in_this_method": false}, "notes_on_the_results": {"notes": ["Electrons, whose edge lies at the zone-boundary point k = (0, 1, 0): 11.5 mₑ along b, 20.4 at 2° from [101] and 100 at 9° from [10−1], with a harmonic mean of 20.6. Their density-of-states mass, that of one band with both spins which would hold as many carriers as all their valleys do, is 10.3 mₑ. At the edge's own wavevector, the next band of its spin lies 1.49 eV higher. Among the states within 0.1 eV of the edge, that vertical distance falls to about 1.31 eV. The other spin's edge lies about 1.26 eV higher.", "The gap of these bands, 0.51 eV, is well under HSE06's, 1.79, so their edges may be other states than the real ones, or have other shapes.", "The remaining notes are on the crystal's structure and ground state.", "The crystal's relaxation began in space group P312 with 9 atoms in the primitive cell, and didn't keep that symmetry.", "The magnetic order is undecided, since an order that lay near or below parallel spins in rougher runs has no final run on this structure."], "on_the_method": {"known_error": "We have no test on magnets or on bands as narrow as its electrons' and holes', whose masses depend strongly on the functional, and whose real carriers often hop as small polarons."}}, "run_times": {"this_property": ["r²SCAN+rVV10 single point with band energies, 4 runs (9 atoms, 128 k-points, spin-polarised): from 25 s (bands at 55 k-points) to 89 s (bands at 320 k-points) on 16 vCPUs (Intel Xeon), summing to 3.9 min.", "BoltzTraP2, band interpolation and Boltzmann transport (9 atoms, 5 bands, 308 irreducible k-points): 4 s on 4 vCPUs (AMD EPYC).", "Together these used 63 vCPU-minutes."]}}